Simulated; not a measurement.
{"formula": "SrLaIr2Ga2", "space_group": "P-3m1", "property": "Mössbauer parameters", "of": {"nucleus": "193Ir"}, "method": {"name": "r²SCAN", "program": "dft", "known_error": "These runs use's own PAW data, which differ from the ground state's."}, "notes": ["Spin–orbit coupling is left out, which can move the gradients at and beside Ir. In our tests it moved some heavy elements' by next to nothing, and Bi's in Bi₂Se₃ by over half."], "structure": {"cell": {"a": 4.285, "c": 8.677}, "sites": [["Sr", "1a", 0, 0, 0], ["La", "1b", 0, 0, 0.5], ["Ir", "2d", "1/3", "2/3", 0.2735], ["Ga", "2d", "1/3", "2/3", 0.7449]], "relaxed_in": "r²SCAN", "starting_structure": "a calculated one from the Alexandria database"}, "values": {"sites": {"Ir": {"isomer_shift_mm_per_s": 1.29, "quadrupole_splitting_mm_per_s": 3.41, "Vzz_1e21_V_per_m2": 22.1, "asymmetry": 0, "Vzz_axis": "along c"}}}, "ground_state": {"method": "r²SCAN", "program": "dft", "energy_above_hull_meV_per_atom": 20, "magnetic_order": "none"}, "notes_on_the_results": {"notes": ["The parameters are for atoms at rest. Velocities are for the γ ray of 73 keV. The splitting has the sign of eQVzz, for the ground level's tabulated quadrupole moment Q of +751 mb (Stone, IAEA, INDC(NDS)-0833, 2021).", "By Löwdin's projections in the DFT code, Ir's d orbitals hold 8.18 electrons, and dxy + dx²−y² − (dxz + dyz)/2 − dz² is −0.16, with z along the axis of Vzz. These counts move charge from anions to cations, so they compare only between sites with like neighbours, and to about 0.03 electron. A positive imbalance makes Vzz more positive, but uneven p orbitals, which aren't counted, often outweigh it.", "The isomer shift is against Ir metal, from the density at the nucleus by a straight line that is fitted to the measured shifts of 7 sites. So few sites make the known error itself unsure, and five of them are complex ions, which we calculated in salts of our own choice."]}, "run_times": {"this_property": ["r²SCAN single point with electric field gradients (6 atoms, 3,630 k-points): 82 s on 4 vCPUs (Intel Xeon).", "r²SCAN single point with electric field gradients on a coarser k-mesh as a check (6 atoms, 1,800 k-points): 19 s on 4 vCPUs (Intel Xeon).", "r²SCAN single point (6 atoms, 882 k-points): 17 s on 4 vCPUs (AMD EPYC).", "Together these used 7.9 vCPU-minutes."]}}